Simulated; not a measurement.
{"formula": "PtGaTaO6", "space_group": "P4_2nm", "property": "surface energy and band edges", "of": {"face": "(0 0 1)", "terminations": ["PtO2, with TaO2 at 1.54 Å beneath it as cut", "GaO2, with TaO2 at 1.49 Å beneath it as cut"]}, "method": {"name": "r²SCAN on a slab", "program": "dft"}, "notes": ["The cut breaks 9.4 Ga–O (2.00 Å) and 9.4 Pt–O (2.03 Å) bonds per nm², for the two new faces together.", "The slab's two sides differ, so its energy and stress are their means, and any pair of numbers is in the order of the terminations.", "The slab is bare and stoichiometric. A learned potential (PET-OMat) chose its cut.", "The values leave out spin–orbit coupling.", "The remaining notes are on the crystal's structure and ground state.", "In our tests on compounds of Rh, Ir, Pd, Pt or Au with oxygen or a halogen, the gap in r²SCAN was typically 30 to 50% narrower than HSE06's, which may itself be too wide."], "caution": "Some of these results are doubtful; see the notes after them.", "structure": {"cell": {"a": 4.619, "c": 9.177}, "sites": [["Pt", "2a", 0, 0, 0], ["Ga", "2a", 0, 0, 0.3332], ["Ta", "2a", 0, 0, 0.6669], ["O", "4c", 0.1928, 0.1928, 0.169], ["O", "4c", 0.1939, 0.1939, 0.5015], ["O", "4c", 0.1982, 0.1982, 0.829]], "relaxed_in": "r²SCAN", "starting_structure": "a calculated one from the Alexandria database", "slab": {"atoms": 54, "thickness_A": 27.5, "surface_cell": {"a": 4.62, "b": 4.62, "gamma": 90.0}}}, "values": {"mean_surface_energy_J_per_m2": null, "ionisation_energy_eV": null, "electron_affinity_eV": null}, "ground_state": {"method": "r²SCAN", "program": "dft", "energy_above_hull_meV_per_atom": 27, "magnetic_order": "none"}, "notes_on_the_results": {"notes": ["As cut, the slab has an electric field inside, from a polar cut or from charge that passes between its sides, and it wasn't relaxed. Another termination of this face needn't have one. Such a field tilts a slab's levels, and makes its energy depend on its thickness. So its figures are unreliable, and none is given as a value."], "on_the_method": {"known_error": "None applies, since it gives no value."}}, "run_times": {"this_property": ["The learned potential PET-OMat, first guess at the structure, which DFT may not use (18 atoms): 15 s on 4 vCPUs (AMD EPYC).", "The learned potential PET-OMat, screening and relaxations of candidate slabs, 4 runs (at most 128 atoms): from 2.0 min (1 face) to 7.8 min (13 faces) on 16 vCPUs, summing to 15 min.", "r²SCAN relaxation in a fixed cell, 5 runs (cell with vacuum): from 48 s (54 atoms, 8 k-points, 7 steps) to 5.7 min (108 atoms, 24 k-points, 7 steps) on 16 vCPUs (Intel Xeon), summing to 13 min.", "r²SCAN single point, 13 runs: from 10 s (54 atoms, 8 k-points, cell with vacuum) to 7.1 min (90 atoms, 72 k-points, cell with vacuum) on 16 vCPUs, summing to 30 min.", "r²SCAN single point, 3 runs (18 atoms): from 22 s (75 k-points) to 48 s (224 k-points) on 4 vCPUs (Intel Xeon), summing to 95 s.", "r²SCAN single point with band energies, 2 runs (cell with vacuum): 3.9 min (90 atoms, 28 k-points, bands at 22 k-points) and 8.1 min (108 atoms, 54 k-points, bands at 14 k-points) on 16 vCPUs (Intel Xeon).", "r²SCAN single point with band energies (18 atoms, 75 k-points, bands at 1 k-point): 22 s on 4 vCPUs (Intel Xeon).", "HSE06 single point with band energies (18 atoms, 75 k-points, bands at 5 k-points): 59 s on 16 vCPUs (Intel Xeon).", "HSE06 single point, 2 runs (cell with vacuum): 2.4 min (54 atoms, 8 k-points) and 12 min (72 atoms, 12 k-points) on 16 vCPUs (Intel Xeon).", "Together these used 23 vCPU-hours.", "These runs were for 4 cuts of its faces together."]}}